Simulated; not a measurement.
{"formula": "LaIrSb", "space_group": "Pnma", "property": "Mössbauer parameters", "of": {"nucleus": "193Ir"}, "method": {"name": "r²SCAN", "program": "dft", "known_error": "These runs use's own PAW data, which differ from the ground state's."}, "notes": ["Spin–orbit coupling is left out, which can move the gradients at and beside Ir and Sb. In our tests it moved some heavy elements' by next to nothing, and Bi's in Bi₂Se₃ by over half."], "caution": "The crystal's structure or ground state is in some doubt; see the notes after the results.", "values": {"sites": {"Ir": {"isomer_shift_mm_per_s": -0.13, "quadrupole_splitting_mm_per_s": 1.65, "Vzz_1e21_V_per_m2": 10.1, "asymmetry": 0.62, "Vzz_axis": "towards a neighbouring Sb"}}}, "structure": {"cell": {"a": 7.572, "b": 4.639, "c": 7.98}, "sites": [["La", "4c", 0.0185, 0.25, 0.1911], ["Ir", "4c", 0.2995, 0.25, 0.9078], ["Sb", "4c", 0.1737, 0.25, 0.5857]], "relaxed_in": "r²SCAN", "starting_structure": "a calculated one from the Materials Project"}, "ground_state": {"method": "r²SCAN", "program": "dft", "energy_above_hull_meV_per_atom": 42, "magnetic_order": "none"}, "notes_on_the_results": {"notes": ["The parameters are for atoms at rest. Velocities are for the γ ray of 73 keV. The splitting has the sign of eQVzz, for the ground level's tabulated quadrupole moment Q of +751 mb (Stone, IAEA, INDC(NDS)-0833, 2021).", "By Löwdin's projections in the DFT code, Ir's d orbitals hold 8.18 electrons, and dxy + dx²−y² − (dxz + dyz)/2 − dz² is 0.00, with z along the axis of Vzz. These counts move charge from anions to cations, so they compare only between sites with like neighbours, and to about 0.03 electron. A positive imbalance makes Vzz more positive, but uneven p orbitals, which aren't counted, often outweigh it.", "The isomer shift is against Ir metal, from the density at the nucleus by a straight line that is fitted to the measured shifts of 7 sites. So few sites make the known error itself unsure, and five of them are complex ions, which we calculated in salts of our own choice.", "The remaining notes are on the crystal's structure and ground state.", "Learned potentials relaxed some other structures of this formula and put them higher, and DFT didn't calculate them, so one may still be lower."]}, "run_times": {"this_property": ["r²SCAN single point with electric field gradients (12 atoms, 686 k-points): 80 s on 4 vCPUs (Intel Xeon).", "r²SCAN single point with electric field gradients on a coarser k-mesh as a check (12 atoms, 320 k-points): 69 s on 4 vCPUs (Intel Xeon).", "r²SCAN single point (12 atoms, 320 k-points): 18 s on 16 vCPUs (AMD EPYC).", "Together these used 15 vCPU-minutes."]}}